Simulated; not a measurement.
{"formula": "Cs2TlLaO4", "space_group": "I-4", "property": "electric field gradients and quadrupole couplings", "method": {"name": "r²SCAN+rVV10", "program": "dft", "known_error": "In our tests on 74 crystals, 83 quadrupole couplings of various elements lay typically 10% from the measured ones, and within 25% four times in five, though small ones can be far off."}, "notes": ["The gradients are for atoms at rest. Vzz is the tensor's principal value of largest size. A coupling is the size of eQVzz/h, for the isotope's tabulated quadrupole moment Q (Stone, IAEA, INDC(NDS)-0833, 2021). A site's number counts its element's sites in the structure's order.", "Spin–orbit coupling is left out, which can move the gradients at and beside Tl. In our tests it moved some heavy elements' by next to nothing, and Bi's in Bi₂Se₃ by over half.", "We haven't compared a gradient at Tl with measurement, so the known error doesn't cover it.", "The remaining notes are on the crystal's structure and ground state.", "The gap in r²SCAN+rVV10 is typically 20 to 30% too narrow, by our tests."], "values": {"sites": {"Cs1": {"Vzz_1e21_V_per_m2": 9.82, "asymmetry": 0.0, "isotope": "133Cs", "quadrupole_coupling_size_MHz": 0.815, "highest_NQR_line_MHz": 0.175}, "Cs2": {"Vzz_1e21_V_per_m2": 8.29, "asymmetry": 0.0, "isotope": "133Cs", "quadrupole_coupling_size_MHz": 0.687, "highest_NQR_line_MHz": 0.147}, "Tl": {"Vzz_1e21_V_per_m2": 22.3, "asymmetry": 0.0}, "La": {"Vzz_1e21_V_per_m2": 12.0, "asymmetry": 0.0, "Vzz_axis": "along c", "isotope": "139La", "quadrupole_coupling_size_MHz": 59.7, "highest_NQR_line_MHz": 12.8}, "O": {"Vzz_1e21_V_per_m2": 8.97, "asymmetry": 0.31, "isotope": "17O", "quadrupole_coupling_size_MHz": 5.55, "highest_NQR_line_MHz": 1.64}}}, "structure": {"cell": {"a": 6.622, "c": 8.391}, "sites": [["Cs", "2a", 0, 0, 0], ["Cs", "2c", 0, 0.5, 0.25], ["Tl", "2b", 0, 0, 0.5], ["La", "2d", 0, 0.5, 0.75], ["O", "8g", 0.155, 0.2455, 0.6161]], "relaxed_in": "r²SCAN+rVV10", "starting_structure": "a calculated one from the Alexandria database"}, "ground_state": {"method": "r²SCAN+rVV10", "program": "dft", "energy_above_hull_meV_per_atom": 82, "magnetic_order": "none"}, "run_times": {"this_property": ["r²SCAN+rVV10 single point with electric field gradients (8 atoms, 192 k-points): 7 s on 4 vCPUs (AMD EPYC)."]}}